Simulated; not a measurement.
{"formula": "HfRuIrGa", "space_group": "F-43m", "property": "relaxed structure and formation energy", "method": {"name": "r²SCAN", "program": "dft", "known_error": "On alloys and other crystals with few anions or none in our tests, it missed measured formation enthalpies by 0.05 eV per atom and volumes by 1.5% on average. Its competing phases and elements may have used one too. Put on one zero, their energies agreed within 0.13 meV per atom in nine of ten, but about one magnetic run in fifty ended in another state."}, "notes": ["A learned potential took the relaxation's first steps, and DFT finished it. No distortion of lower symmetry was looked for, except any that an order of spins or orbitals brings, so the crystal may be unstable against one.", "The values with spin–orbit coupling rest on a further run, with no atom moved. All the others leave it out.", "The hull is built from a list of measured and predicted phases of these elements, in the same method. Most of those were relaxed by a learned potential and then loosely by DFT, which in a few left the potential's cell as it was.", "In our tests the cohesive energies of 22 transition metals missed by 0.4 eV per atom on average, and a compound carries its elements' errors in proportion.", "The states at the Fermi level are averaged over about 0.1 eV.", "Our list of phases has no other structure of this formula, so none was compared."], "values": {"formation_energy_eV_per_atom": -0.85, "energy_above_hull_meV_per_atom": 0, "cohesive_energy_eV_per_atom": 6.51, "band_gap_eV": 0.0, "states_at_fermi_level_per_eV_per_atom": 0.05, "unenhanced_sommerfeld_coefficient_mJ_per_K2_per_mol_of_atoms": 0.11, "density_g_per_cm3": 14.71, "volume_Å3_per_atom": 15.29, "magnetic_order": "none", "formation_energy_with_spin_orbit_eV_per_atom": -0.848, "band_gap_with_spin_orbit_eV": 0.0, "states_at_fermi_level_with_spin_orbit_per_eV_per_atom": 0.05, "dimensions_of_bonding": 3, "is_polar": false, "nearest_neighbours_Å": {"Hf–Ir": 2.71, "Hf–Ru": 2.71, "Ru–Ga": 2.71}, "neighbours": {"Hf": "4 Ru at 2.71 Å, 4 Ir at 2.71 Å and 6 Ga at 3.13 Å", "Ru": "4 Hf at 2.71 Å, 4 Ga at 2.71 Å and 6 Ir at 3.13 Å", "Ir": "4 Hf at 2.71 Å, 4 Ga at 2.71 Å and 6 Ru at 3.13 Å", "Ga": "4 Ru at 2.71 Å, 4 Ir at 2.71 Å and 6 Hf at 3.13 Å"}, "lowest_mixture_of_other_formulas": [{"formula": "Ir2HfGa", "space_group": "I4/mmm", "share_of_atoms": 0.5, "formation_energy_eV_per_atom": -0.88, "structure_is_from": "OQMD"}, {"formula": "HfRu3Ga2", "space_group": "P-3m1", "share_of_atoms": 0.3, "formation_energy_eV_per_atom": -0.582, "structure_is_from": "Alexandria"}, {"formula": "Hf3Ru4Ga", "space_group": "R-3m", "share_of_atoms": 0.2, "formation_energy_eV_per_atom": -0.774, "structure_is_by_analogy": true}], "energy_above_that_mixture_meV_per_atom": -80}, "structure": {"cell": {"a": 6.254}, "sites": [["Hf", "4a", 0, 0, 0], ["Ru", "4c", 0.25, 0.25, 0.25], ["Ir", "4d", 0.75, 0.75, 0.75], ["Ga", "4b", 0.5, 0.5, 0.5]], "relaxed_in": "r²SCAN", "before_relaxation": {"source": "a calculated one from the Open Quantum Materials Database", "space_group": "F-43m", "cell": {"a": 6.292}, "sites": [["Hf", "4a", 0, 0, 0], ["Ru", "4c", 0.25, 0.25, 0.25], ["Ir", "4d", 0.75, 0.75, 0.75], ["Ga", "4b", 0.5, 0.5, 0.5]]}}, "notes_on_the_results": {"notes": ["The formation energy is relative to hcp Hf, hcp Ru, fcc Ir and α-Ga.", "The relaxed crystal is itself among the listed phases, one from Alexandria.", "No lower state came from starting with parallel spins.", "It has no gap, as the valence and conduction bands overlap, by at least 0.25 eV.", "With spin–orbit coupling it has no gap, as the valence and conduction bands overlap by at least 0.05 eV. Without it there is none, as they overlap by at least 0.25 eV. The two overlaps come from different k-points, so a change in them needn't all be the coupling's."]}, "run_times": {"relaxation_and_ground_state": ["The learned potential PET-MAD, first guess at the structure, which DFT may not use (4 atoms): 10 s on 4 vCPUs (AMD EPYC).", "r²SCAN single point, 4 runs (4 atoms): from 4 s (8×8×8 k-mesh, light settings) to 9 s (8×8×8 k-mesh, spin-polarised, light settings) on 4 vCPUs (AMD EPYC), summing to 30 s.", "r²SCAN relaxation, 2 runs (4 atoms): 7 s (9×9×9 k-mesh, 4 steps) and 13 s (15×15×15 k-mesh, 2 steps) on 4 vCPUs (AMD EPYC).", "r²SCAN single point with band energies, 3 runs (4 atoms, 9×9×9 k-mesh): from 5 s (bands at 11 k-points) to 12 s (bands at 376 k-points) on 4 vCPUs (AMD EPYC), summing to 26 s.", "r²SCAN single point with density of states (4 atoms, 13×13×13 k-mesh): 8 s on 4 vCPUs (AMD EPYC).", "r²SCAN+SOC single point with density of states (4 atoms, 13×13×13 k-mesh): 12 s on 16 vCPUs (AMD EPYC).", "r²SCAN+SOC single point with band energies (4 atoms, 13×13×13 k-mesh, bands at 7 k-points): 23 s on 4 vCPUs (AMD EPYC).", "Together these used 11 vCPU-minutes."]}}